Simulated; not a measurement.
{"formula": "CaCd2ZnO4", "space_group": "P2/m", "property": "spin–orbit splittings at the band edges", "method": {"name": "r²SCAN with spin–orbit coupling", "program": "dft", "known_error": "In our tests on 11 semiconductors with no atom heavier than tellurium, r²SCAN's split-off energies were typically 5% under the measured ones (in Carrier and Wei, arXiv:cond-mat/0403409), while its gaps are usually too narrow, and its spin splittings have had only one test against measurement (Sakano et al., arXiv:1205.3005)."}, "notes": ["The bands, and so the gap, were made self-consistent with spin–orbit coupling, with no atom moved.", "The crystal has an inversion, which with time reversal keeps every level twofold, so no band's spins are split.", "Coordinates of k are in the reciprocal axes of the conventional cell.", "The remaining notes are on the crystal's structure and ground state.", "The gap of an oxide of Zn, Cd, In or tetravalent Sn in r²SCAN is often half the real one."], "structure": {"cell": {"a": 5.594, "b": 3.32, "c": 5.652, "beta": 108.84}, "sites": [["Ca", "1a", 0, 0, 0], ["Cd", "1f", 0, 0.5, 0.5], ["Cd", "1g", 0.5, 0, 0.5], ["Zn", "1e", 0.5, 0.5, 0], ["O", "2m", 0.2509, 0, 0.7484], ["O", "2n", 0.273, 0.5, 0.2233]], "relaxed_in": "r²SCAN", "starting_structure": "a calculated one from the Alexandria database"}, "values": {"r²SCAN_gap_without_the_coupling_eV": 1.2, "r²SCAN_gap_with_the_coupling_eV": 1.2, "valence_top_at": "near k = (0.25, 0.19, 0.24)", "conduction_bottom_at": "Γ", "valence_spin_splitting_meV": 0, "valence_spin_splitting_coefficient_α_eV_Å": 0, "conduction_spin_splitting_meV": 0, "conduction_spin_splitting_coefficient_α_eV_Å": 0}, "ground_state": {"method": "r²SCAN", "program": "dft", "energy_above_hull_meV_per_atom": 78, "magnetic_order": "none"}, "notes_on_the_results": {"notes": ["Without the coupling, neither edge is a threefold level that lies clear of the other bands, so no split-off energy is given."]}, "run_times": {"this_property": ["r²SCAN+SOC single point with band energies (8 atoms, 96 k-points, with a search for the band edges over many further k-points): 10 s on 16 vCPUs (Intel Xeon)."]}}